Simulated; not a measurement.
{"formula": "MgGaAlO4", "space_group": "P4_122", "property": "electronic permittivity and Born charges", "method": {"name": "HSE06 perturbation theory, with the ions held, on the structure from r²SCAN", "program": "dft", "known_error": "In our tests of HSE06 on 19 crystals without moments, the electronic permittivity was typically 2% from the measured one, and at worst 35% too low."}, "notes": ["The indices and the reflectance, at normal incidence, hold well below the gap and above the vibrations, and the polarisability is by Clausius and Mossotti's relation. A single permittivity is a mean over directions, and the single index and the reflectance follow from the mean electronic permittivity. The principal indices are listed lowest first, and the birefringence is their spread.", "Tensors have x along a and y in the plane of a and b, and a Born tensor is that of the atom at its site's listed position, with a row for each direction of the field. An element's sites are numbered in the structure's order.", "The structure's stability wasn't tested in HSE06.", "The remaining notes are on the crystal's structure and ground state.", "The gap in r²SCAN is typically 20 to 30% too narrow, by our tests."], "caution": "Some of these results are doubtful; see the notes after them.", "values": {"electronic_permittivity": 3.16, "refractive_index": 1.78, "principal_refractive_indices": [1.777, 1.778, 1.778], "birefringence": 0.001, "reflectance_below_the_gap": 0.078, "electronic_polarisability_Å3_per_formula_unit": 6.74, "electronic_permittivity_tensor": [[3.16, 0, 0], [0, 3.16, 0], [0, 0, 3.16]], "born_charges_e": [{"site": "Mg", "mean": 2.04, "tensor": [[2.05, 0, 0.07], [0, 2.03, 0], [0.05, 0, 2.05]]}, {"site": "Ga", "mean": 2.86, "tensor": [[2.87, -0.01, 0.02], [-0.01, 2.87, -0.02], [-0.02, 0.02, 2.85]]}, {"site": "Al", "mean": 3.04, "tensor": [[2.88, 0, -0.06], [0, 3.22, 0], [-0.09, 0, 3.02]]}, {"site": "O1", "mean": -1.96, "tensor": [[-2.29, -0.16, -0.32], [-0.16, -1.77, 0], [-0.32, -0.03, -1.83]]}, {"site": "O2", "mean": -2.01, "tensor": [[-1.74, 0.16, -0.03], [0.13, -2.16, -0.29], [-0.01, -0.31, -2.13]]}]}, "structure": {"cell": {"a": 5.769, "c": 8.107}, "sites": [["Mg", "4a", 0, 0.2483, 0], ["Ga", "4c", 0.254, 0.254, 0.375], ["Al", "4b", 0.5, 0.2478, 0], ["O", "8d", 0.0183, 0.2653, 0.7474], ["O", "8d", 0.2648, 0.4854, 0.985]], "relaxed_in": "r²SCAN", "starting_structure": "a calculated one from the Open Quantum Materials Database"}, "ground_state": {"method": "r²SCAN", "program": "dft", "energy_above_hull_meV_per_atom": 0, "magnetic_order": "none"}, "notes_on_the_results": {"notes": ["Those differ slightly, which adds to the error of any difference between the runs, and can by itself fail a check.", "The field's k-mesh was a little too coarse. So HSE06's response is corrected by two thirds of the change that r²SCAN shows from that mesh to a converged one, since HSE06's electronic permittivity changed by about that share in our tests. Uncorrected, the mean electronic permittivity is 3.13."]}, "run_times": {"this_property": ["HSE06 single point (28 atoms, 8 k-points): 14 s on 16 vCPUs (Intel Xeon).", "HSE06 DFPT permittivity and Born charges with their ground state (28 atoms, 8 k-points): 3.9 min on 16 vCPUs (Intel Xeon).", "r²SCAN DFPT permittivity and Born charges with their ground state (28 atoms, 8 k-points): 98 s on 4 vCPUs (Intel Xeon).", "r²SCAN DFPT permittivity and Born charges with their ground state (28 atoms, 36 k-points, further k-points of its own for the field's response): 19 s on 16 vCPUs (AMD EPYC).", "Together these used 78 vCPU-minutes."]}}